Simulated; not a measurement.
{"fragment": "SiH2I", "formula": "SiH2I", "covered_by": "Cl*, 10 in the cell, or 6.3 a nm²", "face": "PtSi(011)", "about": "Part of a network of reactions for the thermal atomic layer deposition of PtSi on itself. The slab was cut from the crystal at rev-vdW-DF2's lattice (a = 5.657, b = 3.626, c = 5.967 Å), and is 8.2 Å thick, with its lowest 50% of atoms held and Si outermost. In rev-vdW-DF2 it had the lowest surface energy of 37 endings of 9 low-index faces that aren't polar, each in its smallest cell, at chemical potentials midway between those of the film's equilibria with its two neighbouring solids. In rev-vdW-DF2's tests of this slab with Cl, CO and an adatom, a finer k-mesh than the energies' moved an energy of adsorption by up to 0.02 eV (1.4%), and more held layers by 0.11 eV (9.7%), where the percentages are of those energies' mean size.", "method": "Plane-wave PAW DFT in our DFT code. rev-vdW-DF2 made the structures and vibrations, from starts that learned potentials proposed, and r²SCAN+rVV10, optB88-vdW and RPBE are single points on those structures. optB88-vdW is close kin to rev-vdW-DF2, so their agreement shows little. RPBE has no dispersion, so it binds large fragments too weakly, to the slab and to each other. A star marks what is adsorbed. Energies are electronic, with no zero-point energy unless they say so. PET-MAD ran with D3 dispersion. The slab is Pt48Si48, with its lowest 48 atoms held, in a cell of 1.58 nm² by 25 Å, with a dipole correction. Its k-mesh is 2×2 shifted for structures and 2×2 shifted for energies, which are extrapolated from a Gaussian smearing of 0.2 eV. Each energy had a search for lower electronic states. rev-vdW-DF2's also tested for a magnet, and the other methods have spin only where it found one. In a bond or a structure the slab's atoms are marked (s) and the layer's (l), and z is from the slab's highest atom under the layer alone. Atoms count as bonded within 1.22 times the sum of their covalent radii plus 0.1 Å, and hollows of different stacking aren't told apart. Wavenumbers are with the slab held still, so by the reduced mass the stretch of a bond to one of its atoms is too low, by up to about half where that atom is much the lighter. The layer is held still too, so the stretch of a heavy atom's bond to one of its light atoms can be several times too low. The layer's copies are spectators, and whatever the equation names is added to them. Every structure has that same count, which stay whole on the slab but are arranged anew, and its energy is taken against the layer alone, as its own search arranged it, which needn't be the lowest way. What is added can squeeze the spectators into the rest of a small cell, which can cost more than on a wide face at this coverage. Only a metal atom that is added, bare or in a complex, may bond to spectators, and not if one of its ligands is their like. Any other bond to one counts as another species, and so as another step. Whether such a layer would form, or last at a process's temperature, isn't tested here.", "the_layer_alone_in_rev-vdW-DF2": {"copies_by_their_bonds": {"Cl to 1 Si": 8, "Cl to 1 Pt and 1 Si": 2}}, "known_errors": ["Against 9 binding energies of H, O and small molecules on Ru, Rh and Ir, derived from measurements, the mean absolute error was 0.33 eV (29% of the mean size) in rev-vdW-DF2, 0.49 (43%) in r²SCAN+rVV10, 0.33 (29%) in optB88-vdW and 0.29 (25%) in RPBE. In rev-vdW-DF2, all of them were too strong. RPBE's error is mostly that of NH₃ and two alkanes, which it binds too weakly or not at all. In rev-vdW-DF2, 7 differences between them of over 0.2 eV (0.61 on average) were 25% off, and 100% had the right sign. So rev-vdW-DF2 missed our pass mark (0.2 eV and 25%, with differences under 50% off and 85% right in sign). Trends between faces are barely tested. No measured case had a halogen, a precursor or a large ligand, or was on Mo or a compound.", "That check is of clean faces. Among spectators only two values were checked, water's binding among O on Ru and CO's barrier to burning among O on Rh (with 0.44 of a layer, against the measured 0.5), and the mean absolute error was 0.18 eV (20% of the mean size) in rev-vdW-DF2, 0.33 (37%) in r²SCAN+rVV10, 0.18 (21%) in optB88-vdW and 0.27 (30%) in RPBE. These are too few for a pass.", "A lower arrangement may exist. A fragment that is no step's reactant has seldom had such a start.", "Of 161 random states and tops on covered faces, a search twice as long from another seed found one lower by over 0.1 eV for 29 (18%), by 1.12 eV at most, and only a higher one for 25. It found one for 1 of the 2 that had none.", "In 14 random cases with no spin in the narrower cells, VASP's r²SCAN+rVV10 gave the saddles' heights over their two ends within 0.008 eV of this program's on average (1.0% of their mean size), and 0.04 eV at worst."], "search": "The learned potential PET-MAD relaxed 56 starts, and then 64 changes to the lowest. Some were set aside, as a spectator rose out of contact with the slab (14 starts); it bonded to a spectator (4 starts). Another learned potential relaxed the lowest again. DFT relaxed 5 of the proposed structures.", "reaction": "SiH4(g) + HI(g) → SiH2I* + 1.5 H2(g)", "its_energy_eV": {"covered": {"rev-vdW-DF2": -0.87, "r²SCAN+rVV10": -0.94, "optB88-vdW": -0.93, "RPBE": 0.46, "range": "1.40 eV, 175% of their mean size (0.07 eV without RPBE)", "signs": "differ, but only by RPBE's"}, "clean": {"rev-vdW-DF2": -1.79, "r²SCAN+rVV10": -1.99, "optB88-vdW": -1.82, "RPBE": -1.23}}, "rise_from_the_clean_face_eV": {"rev-vdW-DF2": 0.92, "r²SCAN+rVV10": 1.04, "optB88-vdW": 0.89, "RPBE": 1.69, "range": "0.80 eV, 70% of their mean size (0.15 eV without RPBE)", "signs": "agree"}, "in_rev-vdW-DF2": {"bonded": "Si to 1 Pt", "bonded_on_the_clean_face": "Si to 1 Si", "bonds_to_the_slab_Å": {"Si1–Pt(s)": [2.42]}, "own_bonds_Å": {"Si1–H2": 1.48, "Si1–H3": 1.49, "Si1–I4": 2.49}, "bader_charge_e": 0.33, "bader_charges_e": {"Si1": 2.06, "H2": -0.62, "H3": -0.64, "I4": -0.47}, "work_function_eV": {"the_layer_alone": 5.53, "with_it": 5.54}, "wavenumbers_cm-1": "35 54 79 151 260 350 457 670 749 901 2165 2199", "to_the_nearest_spectators_Å": ["I4–Cl(l) 3.59", "I4–Cl(l) 3.61", "Si1–Cl(l) 3.62"], "structure_Å": "Si1 0.00 0.00 1.37; H2 -0.99 0.56 2.32; H3 0.00 -1.48 1.50; I4 2.15 0.80 2.33; Pt(s) -0.42 0.63 -0.93; Cl(l) -0.27 3.39 1.74; Cl(l) 5.41 -0.51 1.49; Cl(l) -3.56 0.66 1.50"}, "run_times": ["a search for a fragment's layers with the learned potential PET-MAD (120 atoms): 2,849 s on 16 vCPUs (AMD EPYC).", "anneals by molecular dynamics, and relaxations with a learned potential, and not DFT (106 atoms): 111 s on one shared H100.", "relaxations with a learned potential, and not DFT, 2 runs (106 to 110 atoms): 1 s each on one shared H100.", "rev-vdW-DF2 relaxation of a slab in our DFT code, 10 runs (106 to 110 atoms): 87 to 208 s each on 16 vCPUs (AMD EPYC).", "rev-vdW-DF2 single point on a slab in our DFT code, with a search for lower electronic states, 3 runs (106 to 110 atoms): 44 to 606 s each on 16 vCPUs (AMD EPYC, Intel Xeon).", "a search for a fragment's poses with the learned potential PET-MAD (100 atoms): 241 s on 16 vCPUs (AMD EPYC).", "a search for a fragment's poses among spectators with the learned potential PET-MAD (110 atoms): 583 s on 16 vCPUs (AMD EPYC).", "r²SCAN+rVV10 single point on a slab in our DFT code, with a search for lower electronic states, 2 runs (106 to 110 atoms): 217 to 267 s each on 16 vCPUs (AMD EPYC).", "optB88-vdW single point on a slab in our DFT code, with a search for lower electronic states, 2 runs (106 to 110 atoms): 69 to 76 s each on 16 vCPUs (AMD EPYC).", "RPBE single point on a slab in our DFT code, with a search for lower electronic states, 2 runs (106 to 110 atoms): 41 to 50 s each on 16 vCPUs (AMD EPYC).", "rev-vdW-DF2 force constants of an adsorbate by finite differences in our DFT code (110 atoms): 612 s on 16 vCPUs (AMD EPYC)."]}